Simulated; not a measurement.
{"property": "capture of carriers at a defect's level", "host": "4H-SiC", "formula": "SiC", "space_group": "P6_3mc", "defect": "B on a site of C", "symbol": "B_C", "level": "(0/-1)", "lies_on": "the quasi-cubic site of C", "series": ["Capture at the levels of B_C in 4H-SiC", "Capture at the (0/-1) level of B_C in 4H-SiC, alone and with a neighbouring defect", "Capture at the (0/-1) level of defects on a site of C in 4H-SiC", "Capture at the (0/-1) level of B on a group-IV site, in several hosts"], "method": "Every value is calculated by DFT, and not measured, in our plane-wave PAW DFT code. Each is under its method's name: the screened hybrid HSE06; DD-r²SCAN, which is r²SCAN with a share of 1/ε∞ = 0.151 of unscreened exact exchange; the middle-range hybrid HISS; or plain r²SCAN, whose gap is too narrow. The cell has 160 sites, on r²SCAN's lattice, with a shifted 2×2×2 k-mesh and smooth cutoffs centred on 390 eV (HSE06, DD-r²SCAN, HISS and r²SCAN). Each charge's start came from a search of many sites, shapes and spins in r²SCAN and HSE06, on an earlier build. HSE06 relaxed those starts. To find two states that a downhill path joins, one charge's structure is then given the other charge and relaxed. Each method relaxed both states at those spins, and followed each along the line through the minima, with closed shells kept unpolarised. Lower electronic states were searched for at both minima's structures, and not at the other points. The points take a looser SCF tolerance than the default, which moved a test's energy by under 0.2 meV. Where the carrier leaves its orbital on the defect, the difference of the two curves is extended as a straight line. Levels have Kumagai and Oba's correction (Phys. Rev. B 89, 195205), and count from that method's own band edges. The ions beyond the cell are added, as a second vibration that a point charge displaces, to the relaxation energies, Huang–Rhys factors, light, barriers and cross-sections. Cross-sections follow Alkauskas, Yan and Van de Walle (Phys. Rev. B 90, 075202), on each method's anharmonic curves. All take HSE06's electron–phonon coupling with the bands within 26 meV of the edge, uncorrected for the cell's charge, and a point charge's Sommerfeld factor at HSE06's harmonic mean mass. That analysis is by our own code. There is no spin–orbit coupling, dispersion term, vibrational entropy or narrowing of the gap by vibrations.", "lab_check": {"result": "This kind missed most of the marks that were set before it was compared with measurements. Only its levels passed. The figures are HSE06's, mostly for Si, Ge and GaN, and no gate oxide or silicon nitride was checked.", "levels": "Passed in HSE06 and DD-r²SCAN, and missed in the other two. 55 of 57 were found, and missed by 0.13 eV on average (10% of the gap), and by up to 0.67. DD-r²SCAN's missed by 0.13, HISS's by 0.18 and r²SCAN's by 0.28. Differences within a host missed by 0.14 eV, which is 90% of their mean size, though those over 0.2 eV had the right sign in 93% of pairs. The only three in oxides (Ga₂O₃ and ZnO) were all about 0.4 eV too shallow (34 to 71% of their depth). HSE06's gaps of GaN and AlN are 8% too narrow, and the other hybrids' 5 to 16% too wide. Oxides' gaps may be further off.", "relaxation_energies": "Missed. 20 were too large by 0.17 eV on average (53% of the measured mean), as an offset and not a factor, and the other hybrids' were larger still. In GaN about 0.07 eV of that comes from how the measured ones are defined. Changes within a host were good to 28%, and those over 0.1 eV had the right sign in 96% of pairs. Ten phonon energies were 37% too low, largely as they leave out the ions beyond the cell.", "light": "Missed. All 16 energies were too low, by 0.45 eV on average (17%; DD-r²SCAN's missed by 12% and HISS's by 11%) and by up to 1.3 in ZnO, though changes over 0.2 eV within a host all had the right sign. Ten widths in GaN were within 11% on average, but their order was unreliable.", "cross_sections": "Missed badly. 30 of 44 got a value. The 16 that release under three times their relaxation energy were off by a median factor of 10, and by up to 10⁵. The other 14 were off by a median factor of about 6,000, and by up to 10¹⁰ or more, nearly all too low, as were all 7 at attractive centres.", "barriers": "Missed. The cross-sections' own had a value for only 11, which missed by 0.02 eV on average, or as much as their size. Of the 16 classical barriers on the curves, 8 were under 0.1 eV, and the rest were 0.12 to 2.3 eV. So a high barrier or a small cross-section here doesn't show that the real capture is slow."}, "known_error": "A random sample, of 69 levels of 25 defects, was repeated in HSE06 in a cell about twice as large, at one k-point. In gaps over 2 eV the levels moved by 0.3% of the gap on average, the relaxation energies by 1.5% of their mean and the barriers by 5% of theirs. In narrower gaps those were 1.3%, 7% and 27%, the last mostly in a few cases. Cross-sections typically moved under twofold, but at worst by over 10⁵ (in Ge). By the later, fuller set of those repeats, about one in nine distances between the minima, and one in seven Huang–Rhys factors, moved by 10% or more. Searching 26 crossings in all coordinates changed their barriers by about 20% of their mean, and lowered 5 by over 0.1 eV. In a small cell, VASP's HSE06 repeated 172 sums of the two relaxation energies to 0.3% of their mean in the wider gaps, and to 0.5% in the narrower. In one more it ended in another electronic state, and was 55% higher. A barrier that rests on an extended curve is rough. Searching 61 defects again, with three times the random moves, found a lower state at 7 of their 183 stable charges (4%).", "definitions": "Q is the mass-weighted distance along the straight line from the higher charge's minimum (x = 0) to the lower's (x = 1). A charge's relaxation energy is its energy at the other's structure above its own minimum. Its phonon energy is from the cell's curvature along Q about that minimum, and its Huang–Rhys factor counts the phonons in its relaxation. A barrier on the curves is the least classical energy at which the two states meet, with the carrier at its band's edge. Tunnelling or a crossing off the line can make a real activation energy far lower, and a repulsive centre's field adds to it. Marcus's is (released − λ)²/4λ, for the mean relaxation energy λ, where the two are within twofold. A capture is inverted if it releases more than the final charge's relaxation energy. Light's energies are vertical ones, between the level and that band's edge. They're given where they lie in the gap and both charges keep the carrier on the defect, and don't show that it glows. A width is at half height, for a Gaussian. It takes one vibration along the line for all those in the cell, and so is narrower than they would give wherever soft and stiff ones both take part. A cross-section is for direct capture by many phonons alone, into one final structure, and is the coefficient over √(3kT/m), with the density-of-states mass. It leaves out capture through excited or hydrogen-like states, other vibrations, Auger capture and light, so a real one can be far larger. The carrier is taken to be in its band, though many oxides trap holes by themselves. A host's atom between the sites, with an empty site beside it, has sometimes just swung aside by about 1 Å, with its bonds whole. A small v is a vacancy.", "notes_with_values_in_HSE06_unless_they_name_another_method": ["Some of these results are doubtful; see the notes after them."], "band_gap_eV": {"HSE06": 3.14, "DD-r²SCAN": 3.5, "HISS": 3.68, "r²SCAN": 2.61}, "level_above_valence_band_eV": {"HSE06": 0.6, "DD-r²SCAN": 0.75, "HISS": 0.82, "r²SCAN": 0.35}, "distance_between_the_minima_u½Å": {"HSE06": 0.77, "DD-r²SCAN": 0.8, "HISS": 0.83, "r²SCAN": 0.69}, "longest_move_of_an_atom_Å": {"HSE06": 0.07, "DD-r²SCAN": 0.07, "HISS": 0.08, "r²SCAN": 0.06}, "part_of_each_relaxation_energy_from_ions_beyond_the_cell_eV": 0.09, "states": [{"charge": 0, "net_spin_μB": 1, "structure_in_HSE06": "One B lies on a 4-fold site of C, with 4 Si at 1.93 to 2.03 Å.", "relaxation_is_a_rough_one_from_an_extended_curve_in": "r²SCAN", "relaxation_energy_eV": {"HSE06": 0.34, "DD-r²SCAN": 0.35, "HISS": 0.45, "r²SCAN": 0.26}, "phonon_energy_meV": {"HSE06": 61, "DD-r²SCAN": 60, "HISS": 66, "r²SCAN": 53}, "Huang_Rhys_factor": {"HSE06": 4.8, "DD-r²SCAN": 5.0, "HISS": 6.2, "r²SCAN": 3.9}}, {"charge": -1, "net_spin_μB": 0, "structure_in_HSE06": "One B lies on a 4-fold site of C, with 4 Si at 1.91 Å.", "relaxation_energy_eV": {"HSE06": 0.42, "DD-r²SCAN": 0.44, "HISS": 0.53, "r²SCAN": 0.32}, "phonon_energy_meV": {"HSE06": 71, "DD-r²SCAN": 69, "HISS": 76, "r²SCAN": 65}, "Huang_Rhys_factor": {"HSE06": 5.4, "DD-r²SCAN": 5.8, "HISS": 6.5, "r²SCAN": 4.3}}], "electron_capture": {"reaction": "B_C(0) + e⁻ → B_C(-1)", "centre": "neutral", "energy_released_eV": {"HSE06": 2.54, "DD-r²SCAN": 2.76, "HISS": 2.86, "r²SCAN": 2.26}, "barrier_on_the_curves_eV": {"DD-r²SCAN": "over 2.5"}, "Marcus's_barrier_eV": {"HSE06": "over 2.5", "DD-r²SCAN": "over 2.5", "HISS": "over 2.5", "r²SCAN": "over 2.5"}, "emitted_light_eV": {"HSE06": 2.12, "DD-r²SCAN": 2.32, "HISS": 2.34, "r²SCAN": 1.94}, "its_width_at_0_K_eV": {"HSE06": 0.44, "DD-r²SCAN": 0.45, "HISS": 0.49, "r²SCAN": 0.39}, "absorbed_light_that_frees_the_carrier_eV": {"HSE06": 2.88, "DD-r²SCAN": 3.1, "HISS": 3.31}, "doubts_on_the_cross_section": "In HSE06 the capture releases over three times its relaxation energy, where one vibration gives far too little, and other routes usually take over.", "direct_multiphonon_cross_section_at_300_K_cm²": {"HSE06": "under 1e-24", "DD-r²SCAN": "under 1e-24", "HISS": "under 1e-24", "r²SCAN": "under 1e-24"}, "in_HSE06": {"coupling_eV_per_u½Å": 0.0061, "coupling_taken_at": "B_C(0)", "Sommerfeld_factor_at_300_K": 1.0}}, "hole_capture": {"reaction": "B_C(-1) + h⁺ → B_C(0)", "centre": "attractive", "energy_released_eV": {"HSE06": 0.6, "DD-r²SCAN": 0.75, "HISS": 0.82, "r²SCAN": 0.35}, "barrier_rests_on_an_extended_curve_in": "HSE06, DD-r²SCAN, HISS and r²SCAN", "barrier_on_the_curves_eV": {"HSE06": 0.08, "r²SCAN": 0.01}, "Marcus's_barrier_eV": {"HSE06": 0.03, "DD-r²SCAN": 0.08, "HISS": 0.06, "r²SCAN": 0.0}, "emitted_light_eV": {"HSE06": 0.26, "DD-r²SCAN": 0.4, "HISS": 0.37}, "absorbed_light_that_frees_the_carrier_eV": {"HSE06": 1.02, "DD-r²SCAN": 1.18, "HISS": 1.34, "r²SCAN": 0.67}, "doubts_on_the_cross_section": "A value over 2.6e-14 cm² passes what s-wave scattering allows at 300 K, so it only shows that the capture is very fast.", "direct_multiphonon_cross_section_at_300_K_cm²": {"HSE06": 3.3e-13, "DD-r²SCAN": 1.7e-13, "HISS": 2.2e-13, "r²SCAN": 7.1e-13}, "its_range_among_the_hybrids_in_decades": 0.3, "in_HSE06": {"coupling_eV_per_u½Å": 0.16, "coupling_taken_at": "B_C(0)", "Sommerfeld_factor_at_300_K": 13.0, "coefficient_at_300_K_cm³_per_s": 3e-06, "cross_section_cm²": {"150 K": 6.2e-13, "450 K": 2.4e-13}, "its_activation_energy_near_300_K_eV": -0.02}}, "agreement_between_methods": {"the_level_lies": {"in the gap's lower half": "HSE06, DD-r²SCAN, HISS and r²SCAN"}, "the_lower_barrier_on_the_curves_is": {"the hole's": "HSE06, DD-r²SCAN, HISS and r²SCAN"}, "the_electron's_capture_is": {"inverted": "HSE06, DD-r²SCAN, HISS and r²SCAN"}, "the_hole's_capture_is": {"inverted": "HSE06, DD-r²SCAN, HISS and r²SCAN"}, "range_of_λ_among_the_hybrids_as_percent_of_its_mean": 25}, "atoms_in_HSE06": {"orbital_that_takes_the_carrier": "By Löwdin's projections at x = 0.5 and one k-point, which can make like atoms differ, it has 28% on B1 (mostly p), 12% on Si4 (mostly p), 6% on C1 (mostly p), 5% on C2 (mostly p) and 5% on C3 (mostly p), and 9% on the half of the atoms that is furthest from the defect.", "bonds_and_near_distances_that_change_most_Å_from_0_to_-1": ["Si4–B1 2.028 → 1.908", "Si4–C5 1.872 → 1.911", "Si5–C3 1.899 → 1.864", "Si6–C4 1.896 → 1.863", "Si3–B1 1.939 → 1.909", "Si4–C4 1.874 → 1.900"], "columns": "atom | place at x = 0, in Å from the defect's middle | move to x = 1, in Å | moments at x = 0 and 1, in μB | Bader charges likewise", "nearest_atoms": ["B1 | 0.00 0.00 0.00 | -0.01 0.06 0.03 | 0.24 0.00 | -2.45 -2.86", "Si1 | 0.00 0.07 -1.93 | 0.00 -0.01 0.05 | 0.03 0.00 | 2.73 2.71", "Si2 | 1.60 -0.83 0.69 | -0.05 -0.01 -0.03 | 0.04 0.00 | 2.71 2.69", "Si3 | -1.61 -0.82 0.70 | 0.05 -0.02 -0.03 | 0.05 0.00 | 2.70 2.69", "Si4 | -0.01 1.90 0.70 | 0.01 -0.04 -0.03 | 0.15 0.00 | 2.61 2.69", "C1 | -1.55 -2.61 0.03 | -0.01 -0.02 0.00 | 0.05 0.00 | -2.81 -2.87", "C2 | 1.55 -2.62 0.03 | 0.00 -0.01 0.00 | 0.04 0.00 | -2.82 -2.87", "C3 | 1.54 2.72 0.03 | 0.01 0.04 0.01 | 0.05 0.00 | -2.82 -2.87", "C4 | -1.55 2.72 0.03 | 0.00 0.03 0.01 | 0.04 0.00 | -2.82 -2.87", "C5 | -0.01 1.85 2.57 | 0.00 0.01 0.01 | 0.04 0.00 | -2.83 -2.86", "Si5 | 1.53 4.51 0.66 | 0.01 0.01 0.00 | 0.01 0.00 | 2.85 2.86", "Si6 | -1.55 4.51 0.66 | 0.00 0.00 0.00 | 0.01 0.00 | 2.85 2.86"]}, "curves_in_HSE06": {"columns": "x | Q in u½Å | the cell's energy in eV above its own minimum, of B_C(0) | of B_C(-1). Brackets mark a point that the curve leaves out, as one charge's electrons are changing their state there or before it, and a dash one that wasn't obtained.", "points": ["-3.18 | -2.44 | 2.589 | 4.943", "-2.32 | -1.78 | 1.393 | 3.254", "-1.51 | -1.16 | 0.598 | 1.941", "-0.73 | -0.56 | 0.142 | 0.964", "0.00 | 0.00 | 0.000 | 0.333", "0.25 | 0.19 | 0.016 | 0.190", "0.50 | 0.38 | 0.064 | 0.086", "0.75 | 0.58 | 0.143 | 0.022", "1.00 | 0.77 | 0.249 | 0.000", "1.64 | 1.26 | (0.492) | 0.148", "2.27 | 1.74 | – | 0.616", "2.89 | 2.22 | – | 1.419", "3.50 | 2.69 | – | 2.624"]}, "host_crystal": {"primitive_cell_Å": ["3.0779 0.0000 0.0000", "-1.5390 2.6655 0.0000", "0.0000 0.0000 10.0772"], "supercell_matrix": [[0, 4, 0], [2, -1, -1], [-5, -2, 0]], "nearest_image_Å": 12.3, "means_over_directions_in_r²SCAN": {"optical_permittivity": 6.64, "static_permittivity": 10.0, "mean_longitudinal_optical_phonon_meV": 121}, "masses_of_one_band_and_valley_in_HSE06": {"electron": {"density_of_states": 0.35, "harmonic_mean": 0.34}, "hole": {"density_of_states": 1.6, "harmonic_mean": 0.68}}}, "notes_on_the_results": {"notes_with_values_in_HSE06_unless_they_name_another_method": ["In DD-r²SCAN the carrier changes its orbital on the defect between the minima. The curves keep to one orbital, so barriers beyond that change are less sure.", "In r²SCAN the curves leave out one or more points at or between the minima, from where the energy or slope breaks from their trend, so barriers beyond that are less sure."]}, "run_times": ["HSE06 relaxation and search for lower electronic states in our DFT code (160 atoms): 36 s on one H100.", "HSE06 relaxation and search for lower electronic states in our DFT code, 2 runs (160 atoms): 18 s each on one H200.", "HSE06 in our DFT code: both charges' relaxations, the points of both curves, and the searches for lower electronic states (160 atoms): 173 s on one H200.", "HSE06 relaxation of the perfect supercell, and band edges in the primitive cell, in our DFT code (160 atoms): 12 s on one H200.", "HSE06 electron–phonon couplings with the band edges in our DFT code (160 atoms): 78 s on one H200.", "DD-r²SCAN in our DFT code: both charges' relaxations, the points of both curves, and the searches for lower electronic states (160 atoms): 261 s on one H200.", "DD-r²SCAN relaxation of the perfect supercell, and band edges in the primitive cell, in our DFT code (160 atoms): 15 s on one H100.", "HISS in our DFT code: both charges' relaxations, the points of both curves, and the searches for lower electronic states (160 atoms): 262 s on one H200.", "HISS relaxation of the perfect supercell, and band edges in the primitive cell, in our DFT code (160 atoms): 33 s on one H200.", "r²SCAN in our DFT code: both charges' relaxations, the points of both curves, and the searches for lower electronic states (160 atoms): 504 s on 32 vCPUs (AMD EPYC).", "r²SCAN relaxation of the perfect supercell, and band edges in the primitive cell, in our DFT code (160 atoms): 17 s on 32 vCPUs (AMD EPYC)."]}